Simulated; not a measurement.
{"formula": "Ag6GeO4(SO4)", "space_group": "I4_1/amd", "property": "band gap", "method": {"name": "HSE06, without phonons or spin–orbit coupling, but for the values that name the coupling", "program": "dft", "known_error": "In our tests on 80 compounds of Cu or Ag, HSE06 missed the measured gap by 0.35 eV on average, and was usually too narrow."}, "notes": ["The change that spin–orbit coupling makes to the gap is from HSE06 made self-consistent with it.", "The remaining notes are on the crystal's structure and ground state.", "r²SCAN puts Cu's and Ag's filled d levels too high, so such a compound's gap is typically 0.8 to 1.5 eV too narrow, and can close."], "values": {"band_gap_eV": 0.78, "gap_type": "direct", "valence_top_at": "Γ", "conduction_bottom_at": "Γ", "least_direct_gap_eV": 0.78, "band_gap_with_spin_orbit_eV": 0.78, "least_direct_gap_with_spin_orbit_eV": 0.78}, "structure": {"origin_choice": 2, "cell": {"a": 6.981, "c": 18.296}, "sites": [["Ag", "8e", 0, 0.25, 0.1076], ["Ag", "16f", 0.2096, 0, 0], ["Ge", "4a", 0, 0.75, 0.125], ["S", "4b", 0, 0.25, 0.375], ["O", "16h", 0, 0.0413, 0.8209], ["O", "16h", 0, 0.0758, 0.4217]], "relaxed_in": "r²SCAN", "starting_structure": "a measured one from the Crystallography Open Database"}, "ground_state": {"method": "r²SCAN", "program": "dft", "energy_above_hull_meV_per_atom": 0, "band_gap_eV": 0.0, "magnetic_order": "none"}, "notes_on_the_results": {"notes": ["The structure was relaxed as a metal's, since r²SCAN leaves it no gap."]}, "run_times": {"this_property": ["HSE06 single point with band energies, 2 runs (32 atoms, 32 k-points): 77 s (bands at 2 k-points) and 3.4 min (bands at 3 k-points) on 32 vCPUs.", "HSE06 single point with band energies, 4 runs (32 atoms): from 2.2 min (9 k-points, bands at 2 k-points) to 3.0 min (3×3×3 k-mesh, bands at 3 k-points) on 16 vCPUs, summing to 10 min.", "HSE06 single point, 3 runs (32 atoms): from 40 s (9 k-points) to 3.1 min (32 k-points) on 16 vCPUs (AMD EPYC), summing to 5.8 min.", "r²SCAN+SOC single point with band energies (32 atoms, 75 k-points, with a search for the band edges): 30 min on 16 vCPUs (AMD EPYC).", "HSE06+SOC single point with band energies, 2 runs (32 atoms, 3×3×3 k-mesh): 18 min (bands at 3 k-points) and 29 min (bands at 2 k-points) on 8 vCPUs (AMD EPYC).", "Together these used 21 vCPU-hours."]}}